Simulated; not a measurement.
{"formula": "CaAu2GeSe2S2", "space_group": "C2", "property": "surface energy and band edges", "of": {"face": "(3 1 -1)", "terminations": ["half a plane of Au, with Ca at 0.69 Å beneath it as cut", "half a plane of Au, with Ge at 0.94 Å beneath it as cut"]}, "method": {"name": "r²SCAN+rVV10 on a slab", "program": "dft"}, "notes": ["The cut leaves half of one plane on each side, and a face that ends in a whole plane can have very different values.", "The slab's two sides differ, so its energy and stress are their means, and any pair of numbers is in the order of the terminations.", "The slab is bare and stoichiometric. A learned potential (PET-OMat) chose its cut.", "The values leave out spin–orbit coupling.", "The remaining notes are on the crystal's structure and ground state.", "The gap in r²SCAN+rVV10 is typically 20 to 30% too narrow, by our tests."], "caution": "Some of these results are doubtful; see the notes after them.", "structure": {"cell": {"a": 10.697, "b": 7.042, "c": 6.424, "beta": 125.86}, "sites": [["Ca", "2a", 0, 0, 0], ["Au", "2b", 0, 0.287, 0.5], ["Au", "2b", 0, 0.7168, 0.5], ["Ge", "2a", 0, 0.513, 0], ["Se", "4c", 0.1667, 0.3127, 0.9663], ["S", "4c", 0.1487, 0.7007, 0.3454]], "relaxed_in": "r²SCAN+rVV10", "starting_structure": "a calculated one from the Open Quantum Materials Database", "slab": {"atoms": 96, "thickness_A": 19.1, "surface_cell": {"a": 9.53, "b": 12.96, "gamma": 86.6}}}, "values": {"mean_surface_energy_J_per_m2": null, "ionisation_energy_eV": null, "electron_affinity_eV": null}, "ground_state": {"method": "r²SCAN+rVV10", "program": "dft", "energy_above_hull_meV_per_atom": 89, "magnetic_order": "none"}, "notes_on_the_results": {"notes": ["As cut, the slab has an electric field inside, from a polar cut or from charge that passes between its sides, and it wasn't relaxed. Another termination of this face needn't have one. Such a field tilts a slab's levels, and makes its energy depend on its thickness. So its figures are unreliable, and none is given as a value.", "The cut breaks 1.6 Au–S (2.32 Å), 1.6 Ca–Se (2.92 Å) and 1.6 Ge–Se (2.38 Å) bonds per nm², besides 3.2 Ca–Se (3.69 Å), 1.6 Au–Se (3.26 Å) and 0.8 Au–Au (3.03 Å) contacts, for the two new faces together."], "on_the_method": {"known_error": "None applies, since it gives no value."}}, "run_times": {"this_property": ["The learned potential PET-OMat, first guess at the structure, which DFT may not use (8 atoms): 10 s on 4 vCPUs (Intel Xeon).", "The learned potential PET-OMat, screening and relaxations of candidate slabs, 4 runs (at most 128 atoms): from 1.8 min (1 face) to 8.0 min (12 faces) on 16 vCPUs, summing to 15 min.", "r²SCAN+rVV10 single point, 22 runs: from 10 s (16 atoms, 48 k-points) to 16 min (96 atoms, 30 k-points, cell with vacuum) on 16 vCPUs, summing to 57 min.", "r²SCAN+rVV10 single point, 3 runs: from 26 s (8 atoms, 96 k-points) to 36 s (16 atoms, 54 k-points) on 4 vCPUs (Intel Xeon), summing to 94 s.", "r²SCAN+rVV10 relaxation in a fixed cell, 6 runs (cell with vacuum): from 52 s (32 atoms, 6 k-points, 11 steps) to 4.6 min (80 atoms, 4 k-points, 10 steps) on 16 vCPUs, summing to 11 min.", "r²SCAN+rVV10 single point with band energies, 3 runs (bands at 17 k-points, cell with vacuum): from 1.8 min (48 atoms, 12 k-points) to 3.5 min (80 atoms, 9 k-points) on 16 vCPUs, summing to 7.4 min.", "r²SCAN+rVV10 single point with band energies, 2 runs (8 atoms, bands at 1 k-point): 12 s (48 k-points) and 16 s (75 k-points) on 4 vCPUs (Intel Xeon).", "HSE06 single point with band energies (8 atoms, 75 k-points, bands at 3 k-points): 30 s on 16 vCPUs (AMD EPYC).", "Together these used 24 vCPU-hours.", "These runs were for 6 cuts of its faces together."]}}